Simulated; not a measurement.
{"material": "amorphous SiO₂/largely crystalline HfO₂ with an oxide layer of 50% Al and 50% Zr", "family": "dipole layers between amorphous silica and largely crystalline hafnia", "design": {"dopant": "Al", "codopant": "Zr", "share": 50}, "added_cations_1e14_per_cm2": {"Al": 3.63, "Zr": 3.63}, "method": "Learned potentials made this structure. NEP89 quenched the two films, and PET-MAD relaxed them, and then, with every mass set to 25 u, melted the middle of the stack at 5000 K, held it at 3200 K for 4.5 ps, cooled it to 1400 K in 9 ps and then to 100 K, and relaxed it. r²SCAN at 500 eV (PAW, Γ point, dipole correction) then relaxed it for up to 12 steps, towards 0.12 eV/Å. Atoms tagged 0 stayed where the potentials put them, and those tagged 2 moved as one body. The undoped stacks' and crystalline oxides' values were calculated beforehand in the DFT code, with the same PAW files. A threshold shift is the vacuum step of a blank, which is the same stack with a layer of HfO₂, less this stack's.", "check_against_measurements": "This method missed its check: for six elements, differences between mean shifts were 0.32 V off, where 0.25 was allowed and predicting no change gives 0.44. That supports a large change's direction, and not its size. The other quantities are unchecked. Measured with Al alone, in other stacks: +40 mV for each 10¹⁴/cm² (Suarez-Segovia et al., IEEE Electron Device Letters), and +0.12 V for 0.56 nm of its oxide (Zheng et al., IEEE Transactions on Electron Devices, 2022). No measured shift was compared for Zr.", "limits": "There is no silicon channel, gate metal or fixed charge, and the layer was put at the interface by hand. The potentials have no explicit long-range electrostatics. PET-MAD's energies favour large dipoles more than r²SCAN's do, so it probably exaggerates differences between layers. The slab's free faces can set its gap. The melt's height is fixed by an assumed volume for each oxide, which the added thickness mostly repeats.", "note": "This is one small glass. Its step scatters from glass to glass by 0.6 to 1.2 V, depending on the layer, so only the mean of many is a prediction. A state's shares are as the DFT code divides it among the atoms, and another division would give other shares.", "zero_of_the_shifts": "The blank only adds HfO₂ to HfO₂, which should shift nothing, yet its vacuum step lies 0.26 ± 0.05 V from that of the stack with no layer, for an unknown cause. So the zero of these shifts is unsure by about that much, and those from the blank were mostly more negative than the measured ones.", "threshold_shift_of_all_cells_V": {"mean": 0.092, "standard_error": 0.076, "cells": 128, "mean_from_the_stack_with_no_layer": 0.357}, "r2SCAN": {"vacuum_step_hafnia_less_silica_eV": -1.91, "slab_gap_eV": 3.576, "highest_filled_state_shares": {"O": 0.95, "Si": 0.04, "Hf": 0.0, "Al": 0.01, "Zr": 0.0}, "lowest_empty_state_shares": {"O": 0.38, "Si": 0.02, "Hf": 0.29, "Al": 0.0, "Zr": 0.31}, "threshold_shift_V": 0.633, "largest_force_left_eV_per_angstrom": 0.119, "dopants": {"Al": {"effective_coordination_number": 3.89, "oxygen_bond_angstrom": 1.779, "share_of_its_oxygens_on_Si": 0.53, "share_of_its_oxygens_on_Hf": 0.47}, "Zr": {"effective_coordination_number": 5.55, "oxygen_bond_angstrom": 2.086, "share_of_its_oxygens_on_Si": 0.24, "share_of_its_oxygens_on_Hf": 0.76}}, "Si_O_Si_bridges": 42, "oxygens_on_one_Si": 12, "O_O_bonds": 0}, "structure_from_the_learned_potentials": {"cell_angstrom": [10.5, 10.5, 29.0], "elements": "O O O O O O Si O Si Si Si O O O O O Si Si Si O O O O O O Si Si Si O O O Si O O O O Si O O O O Si O O O O Si Si O O Si Si O O Si O O O O O Si Si Si Si O O O Si O O O Si O O Hf O O Hf Hf Hf O O O Hf O O O O Hf O O O Hf O O Hf O O O O Hf O Hf O O Hf O O O O O O Hf Hf Hf O Hf Hf O O O Hf Hf O Hf O O O Hf O Hf O O O O O O O O Hf Hf O O Hf O Al O O Al Zr O Zr O O Zr O O O O Al O Al O O Zr O", "tags": "0100011001001011101011011001110111101000011011110111000011000001101010102222111211211221221221212221112212222111221111111222111212112121212222111111111111111111111111", "positions_angstrom": [[2.609, 7.785, 8.349], [5.21, 3.436, 12.306], [5.663, 5.964, 8.566], [4.306, 8.141, 6.401], [8.296, 1.01, 6.238], [7.508, 8.87, 12.848], [8.605, 1.44, 12.061], [8.242, 5.737, 7.561], [5.286, 4.387, 8.5], [0.392, 6.179, 13.085], [10.488, 8.053, 6.515], [6.395, 3.799, 7.491], [3.565, 2.254, 13.718], [2.153, 3.563, 5.781], [5.659, 3.723, 9.887], [1.025, 9.804, 9.716], [2.071, 5.803, 10.777], [8.825, 5.439, 6.075], [1.263, 8.245, 9.176], [3.838, 4.085, 7.838], [2.632, 10.368, 13.94], [3.652, 6.101, 10.86], [0.274, 1.742, 6.071], [7.238, 1.998, 11.418], [5.091, 9.98, 12.633], [6.728, 1.001, 6.568], [0.624, 3.317, 6.315], [2.577, 1.378, 14.543], [7.967, 6.689, 9.831], [9.475, 0.583, 10.984], [6.477, 1.127, 8.196], [5.73, 0.236, 9.381], [1.476, 5.327, 12.206], [6.575, 9.78, 10.437], [4.986, 1.314, 10.344], [6.797, 8.0, 7.585], [0.534, 3.742, 9.47], [1.538, 8.068, 5.997], [9.853, 0.628, 8.265], [2.889, 5.972, 6.326], [6.051, 10.086, 6.144], [4.257, 6.888, 12.124], [0.645, 2.167, 9.935], [4.785, 4.361, 5.421], [2.902, 1.512, 16.205], [1.894, 4.534, 9.825], [3.827, 9.376, 13.466], [0.035, 0.651, 9.731], [9.567, 6.902, 5.777], [9.37, 2.708, 12.802], [6.25, 9.068, 11.878], [8.864, 5.801, 10.883], [9.976, 4.324, 5.745], [4.895, 9.647, 8.466], [7.15, 6.618, 8.378], [6.222, 2.207, 5.584], [3.278, 8.144, 12.547], [1.32, 7.194, 10.391], [7.487, 4.775, 5.312], [0.604, 3.731, 7.869], [3.409, 4.463, 6.304], [5.507, 8.925, 7.147], [6.265, 3.812, 5.87], [5.725, 2.622, 11.064], [5.655, 7.549, 11.698], [0.049, 7.833, 8.167], [9.804, 4.649, 10.089], [2.859, 7.511, 6.766], [9.816, 6.709, 11.924], [9.984, 9.557, 6.166], [8.527, 0.623, 13.504], [9.77, 0.587, 6.658], [8.78, 3.504, 21.674], [1.788, 8.755, 21.681], [7.031, 10.168, 22.159], [3.531, 1.109, 23.688], [3.755, 6.604, 16.204], [1.543, 3.511, 16.25], [5.021, 3.203, 19.608], [5.282, 2.256, 23.262], [3.843, 1.808, 18.976], [0.09, 2.23, 16.845], [3.536, 8.8, 23.639], [1.706, 8.808, 19.536], [10.262, 4.526, 19.826], [1.784, 6.033, 21.871], [7.034, 6.359, 23.683], [5.17, 7.155, 18.325], [7.032, 4.918, 22.158], [1.783, 3.505, 21.677], [7.983, 1.654, 16.345], [5.286, 3.502, 21.675], [3.532, 10.168, 22.163], [9.023, 6.64, 17.998], [8.782, 8.753, 21.677], [7.014, 5.942, 18.418], [0.034, 6.359, 23.686], [5.281, 0.781, 21.874], [7.033, 1.11, 23.684], [0.188, 5.098, 16.576], [0.448, 5.806, 18.521], [8.154, 3.882, 14.954], [8.782, 2.256, 23.259], [3.534, 3.55, 23.633], [4.981, 9.751, 17.732], [1.785, 7.504, 23.263], [1.783, 0.782, 21.873], [0.032, 1.11, 23.686], [3.535, 6.357, 23.684], [5.411, 4.406, 17.896], [9.082, 1.506, 18.835], [2.223, 6.992, 18.629], [0.033, 10.17, 22.162], [3.533, 4.918, 22.158], [8.92, 8.454, 19.564], [4.392, 8.706, 14.82], [6.588, 3.31, 16.359], [3.673, 5.676, 18.073], [7.058, 4.685, 20.053], [1.625, 9.964, 17.912], [7.155, 7.477, 19.745], [5.284, 7.505, 23.259], [1.783, 2.256, 23.261], [0.032, 8.801, 23.637], [7.243, 0.666, 18.023], [6.851, 6.454, 16.392], [6.787, 2.212, 19.318], [8.783, 0.78, 21.871], [5.399, 8.055, 16.338], [5.281, 8.753, 21.675], [10.386, 0.364, 17.653], [6.954, 10.036, 19.883], [5.284, 6.03, 21.869], [10.491, 9.934, 19.968], [7.03, 8.801, 23.634], [3.858, 4.873, 19.976], [7.033, 3.552, 23.636], [8.74, 9.618, 17.928], [0.03, 3.552, 23.633], [0.033, 4.92, 22.159], [8.784, 7.505, 23.262], [8.784, 6.032, 21.872], [3.545, 9.517, 20.056], [8.591, 3.309, 19.522], [9.156, 7.51, 15.017], [4.281, 3.851, 13.733], [8.082, 4.25, 17.681], [0.109, 7.406, 19.781], [8.606, 4.221, 13.241], [9.528, 1.826, 14.949], [1.078, 2.079, 14.536], [5.384, 8.784, 19.596], [7.898, 4.992, 11.895], [2.674, 4.45, 14.922], [8.893, 5.808, 15.867], [5.635, 1.625, 17.011], [6.916, 9.294, 15.894], [2.15, 4.385, 17.922], [5.412, 3.91, 15.05], [4.066, 0.922, 17.474], [1.357, 6.926, 14.156], [2.89, 6.203, 14.686], [9.904, 10.445, 15.647], [9.924, 5.179, 13.959], [8.37, 9.26, 14.605], [4.162, 5.861, 13.414]]}, "structure_after_r2SCAN": {"cell_angstrom": [10.5, 10.5, 29.0], "elements": "O O O O O O Si O Si Si Si O O O O O Si Si Si O O O O O O Si Si Si O O O Si O O O O Si O O O O Si O O O O Si Si O O Si Si O O Si O O O O O Si Si Si Si O O O Si O O O Si O O Hf O O Hf Hf Hf O O O Hf O O O O Hf O O O Hf O O Hf O O O O Hf O Hf O O Hf O O O O O O Hf Hf Hf O Hf Hf O O O Hf Hf O Hf O O O Hf O Hf O O O O O O O O Hf Hf O O Hf O Al O O Al Zr O Zr O O Zr O O O O Al O Al O O Zr O", "tags": "0100011001001011101011011001110111101000011011110111000011000001101010102222111211211221221221212221112212222111221111111222111212112121212222111111111111111111111111", "positions_angstrom": [[2.609, 7.785, 8.349], [5.33, 3.291, 12.348], [5.663, 5.964, 8.566], [4.306, 8.141, 6.401], [8.296, 1.01, 6.238], [7.323, 8.705, 12.852], [8.534, 1.309, 11.94], [8.242, 5.737, 7.561], [5.286, 4.387, 8.5], [0.277, 6.089, 13.033], [10.488, 8.053, 6.515], [6.395, 3.799, 7.491], [3.327, 2.228, 13.418], [2.153, 3.563, 5.781], [5.606, 3.719, 9.896], [1.055, 9.776, 9.704], [2.001, 5.729, 10.736], [8.825, 5.439, 6.075], [1.262, 8.216, 9.172], [3.838, 4.085, 7.838], [2.486, 10.29, 13.68], [3.59, 5.982, 10.77], [0.274, 1.742, 6.071], [7.243, 1.913, 11.209], [4.956, 9.882, 12.477], [6.728, 1.001, 6.568], [0.624, 3.317, 6.315], [2.419, 1.298, 14.286], [7.958, 6.71, 9.816], [9.466, 0.448, 10.938], [6.477, 1.127, 8.196], [5.731, 0.224, 9.366], [1.402, 5.272, 12.172], [6.578, 9.75, 10.413], [4.94, 1.282, 10.309], [6.797, 8.0, 7.585], [0.49, 3.682, 9.461], [1.538, 8.068, 5.997], [9.853, 0.628, 8.265], [2.889, 5.972, 6.326], [6.051, 10.086, 6.144], [4.194, 6.783, 12.014], [0.598, 2.12, 9.951], [4.785, 4.361, 5.421], [2.76, 1.361, 15.933], [1.859, 4.432, 9.835], [3.691, 9.282, 13.301], [0.042, 0.595, 9.716], [9.567, 6.902, 5.777], [9.259, 2.582, 12.704], [6.152, 8.976, 11.791], [8.817, 5.758, 10.829], [9.976, 4.324, 5.745], [4.895, 9.647, 8.466], [7.15, 6.618, 8.378], [6.222, 2.207, 5.584], [3.172, 8.005, 12.43], [1.269, 7.126, 10.355], [7.487, 4.775, 5.312], [0.604, 3.731, 7.869], [3.409, 4.463, 6.304], [5.507, 8.925, 7.147], [6.265, 3.812, 5.87], [5.722, 2.564, 11.009], [5.564, 7.467, 11.544], [0.049, 7.833, 8.167], [9.762, 4.607, 10.056], [2.859, 7.511, 6.766], [9.738, 6.666, 11.884], [9.984, 9.557, 6.166], [8.371, 0.478, 13.359], [9.77, 0.587, 6.658], [8.573, 3.226, 21.451], [1.58, 8.477, 21.458], [6.823, 9.89, 21.936], [3.323, 0.831, 23.465], [3.598, 6.495, 16.044], [1.331, 3.406, 16.033], [4.856, 2.994, 19.385], [5.075, 1.978, 23.039], [3.696, 1.626, 18.684], [-0.049, 2.057, 16.666], [3.328, 8.522, 23.416], [1.524, 8.582, 19.32], [10.054, 4.291, 19.619], [1.576, 5.755, 21.648], [6.826, 6.081, 23.46], [4.964, 6.941, 18.17], [6.825, 4.64, 21.935], [1.576, 3.227, 21.454], [7.854, 1.462, 16.141], [5.078, 3.224, 21.452], [3.324, 9.89, 21.94], [8.826, 6.447, 17.85], [8.575, 8.474, 21.454], [6.803, 5.742, 18.246], [-0.174, 6.081, 23.463], [5.074, 0.503, 21.651], [6.825, 0.832, 23.461], [-0.022, 4.933, 16.418], [0.265, 5.598, 18.36], [7.948, 3.756, 14.792], [8.574, 1.978, 23.036], [3.326, 3.272, 23.41], [4.722, 9.529, 17.544], [1.577, 7.226, 23.04], [1.575, 0.504, 21.65], [-0.176, 0.832, 23.463], [3.327, 6.079, 23.461], [5.226, 4.214, 17.7], [8.894, 1.268, 18.629], [2.041, 6.778, 18.437], [-0.175, 9.891, 21.939], [3.325, 4.64, 21.934], [8.736, 8.222, 19.327], [4.264, 8.658, 14.674], [6.406, 3.077, 16.204], [3.484, 5.464, 17.869], [6.834, 4.419, 19.84], [1.47, 9.765, 17.717], [6.958, 7.27, 19.555], [5.076, 7.227, 23.036], [1.575, 1.977, 23.038], [-0.176, 8.523, 23.414], [7.06, 0.362, 17.692], [6.666, 6.34, 16.242], [6.584, 2.014, 18.897], [8.575, 0.501, 21.648], [5.203, 7.91, 16.187], [5.073, 8.475, 21.452], [10.245, 0.183, 17.48], [6.775, 9.815, 19.624], [5.076, 5.752, 21.646], [10.304, 9.696, 19.755], [6.823, 8.523, 23.411], [3.657, 4.644, 19.757], [6.825, 3.274, 23.412], [8.644, 9.388, 17.684], [-0.178, 3.274, 23.41], [-0.175, 4.642, 21.936], [8.576, 7.227, 23.039], [8.576, 5.754, 21.648], [3.341, 9.312, 19.86], [8.392, 3.063, 19.275], [8.965, 7.373, 14.926], [4.181, 3.74, 13.595], [7.899, 4.079, 17.47], [-0.074, 7.185, 19.606], [8.472, 4.093, 13.109], [9.394, 1.679, 14.784], [0.912, 1.979, 14.334], [5.183, 8.583, 19.39], [7.816, 4.932, 11.789], [2.523, 4.35, 14.774], [8.68, 5.645, 15.726], [5.467, 1.319, 16.656], [6.764, 9.232, 15.909], [1.948, 4.194, 17.733], [5.174, 3.766, 15.006], [3.888, 0.728, 17.19], [1.213, 6.843, 14.116], [2.759, 6.088, 14.531], [9.799, 10.295, 15.45], [9.801, 5.038, 13.848], [8.214, 9.144, 14.564], [4.087, 5.752, 13.305]]}, "run_times": ["melt and quench of 2 cells with the learned potential PET-MAD, 64 runs (166 atoms): 2,160 to 4,729 s each on 4 vCPUs (Intel Xeon).", "r²SCAN relaxation, 128 runs (166 atoms): 83 to 837 s each on 16 vCPUs (AMD EPYC, Intel Xeon).", "HSE06 single point, 4 runs (166 atoms): 379 to 714 s each on 16 vCPUs (AMD EPYC, Intel Xeon)."]}